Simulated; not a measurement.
{"formula": "BaAl2Se4", "space_group": "P4/nbm", "property": "refractive index and optical absorption", "method": {"name": "r²SCAN+rVV10 by independent particles, moved to HSE06's gap, without excitons, local fields, phonons or spin–orbit coupling", "program": "dft", "known_error": "In our tests on 54 crystals with direct gaps over 1.2 eV, it missed the refractive index measured below the gap by 3% on average, while Abbe numbers were about a quarter too high, and absorption near the edge was often only half the measured."}, "notes": ["The onsets share the error of HSE06's gap. In our tests on 150 semiconductors to which it gave 1 to 4 eV, HSE06 missed the measured gap by 0.3 eV on average, and was up to about 1 eV too narrow in ionic ones.", "The remaining notes are on the crystal's structure and ground state.", "The gap in r²SCAN+rVV10 is typically 20 to 30% too narrow, by our tests."], "caution": "Some of these results are doubtful; see the notes after them.", "values": {"refractive_index_at_long_wavelengths": 2.22, "electronic_permittivity": 4.92, "refractive_index_at_589_nm": 2.3, "refractive_index_at_589_nm_by_polarisation": {"across c": 2.28, "along c": 2.36}, "birefringence_at_long_wavelengths": 0.069, "birefringence_at_589_nm": 0.079, "abbe_number": 20, "onset_of_direct_absorption_at_1_per_μm_eV": 4.54, "onset_above_band_gap_eV": 0.65, "onset_of_direct_absorption_at_10_per_μm_eV": 4.85, "direct_absorption_at_589_nm_per_μm": 0, "efficiency_of_an_ideal_solar_cell_0.5_μm_thick_by_direct_absorption_percent": 0.0}, "structure": {"origin_choice": 2, "cell": {"a": 8.033, "c": 6.176}, "sites": [["Ba", "2a", 0.25, 0.25, 0], ["Al", "2c", 0.75, 0.25, 0], ["Al", "2d", 0.75, 0.25, 0.5], ["Se", "8m", 0.0884, 0.9116, 0.2503]], "relaxed_in": "r²SCAN+rVV10", "starting_structure": "a calculated one from the Open Quantum Materials Database"}, "ground_state": {"method": "r²SCAN+rVV10", "program": "dft", "energy_above_hull_meV_per_atom": 0, "magnetic_order": "none"}, "notes_on_the_results": {"notes": ["Every transition is moved up by 0.56 eV, which makes the least direct gap 4.07 eV, as in HSE06. The band gap in HSE06 is 3.89 eV, and without phonons nothing is absorbed between the two.", "The transition across r²SCAN+rVV10's least direct gap, at Γ, is allowed: its Kane energy 2|p|²/m is 1.05 eV, as a mean over polarisations (1.6 across c and 0.00 along c). That is summed over the 2 transitions within about 0.03 eV of the lowest.", "Direct absorption that is under 1 per μm, but can still matter in a thick piece, begins at the least direct gap of 4.07 eV.", "Some polarisation reaches 1 per μm at 4.46 eV, and at 4.62 eV all of them do, a spread of 0.16 eV. By axis, it is first reached at 4.46 eV across c and 4.62 eV along c.", "Up to 11 eV, the mean ε₂, smoothed, has a peak of 12 at 6.3 eV.", "Spin–orbit coupling, which is left out, narrows the least direct gap by 0.15 eV, and may move the onsets by as much."]}, "run_times": {"this_property": ["HSE06 single point with band energies (14 atoms, 3×3×3 k-mesh, bands at 6 k-points): 42 s on 16 vCPUs (AMD EPYC).", "r²SCAN+rVV10 single point with independent-particle optics, 2 runs (14 atoms, 48 k-points): 29 s (1 k-point for the optics, 45 empty bands) and 7.7 min (81 empty bands) on 4 vCPUs (AMD EPYC).", "Together these used 44 vCPU-minutes."]}}